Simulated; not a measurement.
{"fragment": "H2O2", "formula": "H2O2", "covered_by": "hfac*, 2 in the cell, or 1.3 a nm²", "abbreviations": {"hfac": "hexafluoroacetylacetonate, C5HO2F6"}, "face": "Rh(111)", "about": "Part of a network of reactions for the thermal atomic layer deposition of Rh on itself. The slab was cut from the crystal at rev-vdW-DF2's lattice (a = 3.811 Å), and is 6.6 Å thick, with its lowest 50% of atoms held. In rev-vdW-DF2's tests of this slab with Cl, CO and an adatom, a finer k-mesh than the energies' moved an energy of adsorption by up to 0.01 eV (0.6%), a wider cell (where the site was the same) by 0.04 eV (2.1%), and more held layers by 0.06 eV (3.0%), where the percentages are of those energies' mean size. The clean slab has no moment in rev-vdW-DF2, but r²SCAN+rVV10 has a magnetic state that is 3 meV an atom lower, which isn't used.", "method": "Plane-wave PAW DFT in our DFT code. rev-vdW-DF2 made the structures and vibrations, from starts that learned potentials proposed, and r²SCAN+rVV10, optB88-vdW and RPBE are single points on those structures. optB88-vdW is close kin to rev-vdW-DF2, so their agreement shows little. RPBE has no dispersion, so it binds large fragments too weakly, to the slab and to each other. A star marks what is adsorbed. Energies are electronic, with no zero-point energy unless they say so. PET-MAD ran with D3 dispersion. The slab is Rh100, with its lowest 50 atoms held, in a cell of 1.57 nm² by 25 Å, with a dipole correction. Its k-mesh is 2×2 shifted for structures and 3×3 for energies, which are extrapolated from a Gaussian smearing of 0.2 eV. Each energy had a search for lower electronic states. rev-vdW-DF2's also tested for a magnet, and the other methods have spin only where it found one. In a bond or a structure the slab's atoms are marked (s) and the layer's (l), and z is from the slab's highest atom under the layer alone. Atoms count as bonded within 1.22 times the sum of their covalent radii plus 0.1 Å, and hollows of different stacking aren't told apart. Wavenumbers are with the slab held still, so by the reduced mass the stretch of a bond to one of its atoms is too low, by up to about half where that atom is much the lighter. The layer is held still too, so the stretch of a heavy atom's bond to one of its light atoms can be several times too low. The layer's copies are spectators, and whatever the equation names is added to them. Every structure has that same count, which stay whole on the slab but are arranged anew, and its energy is taken against the layer alone, as its own search arranged it, which needn't be the lowest way. What is added can squeeze the spectators into the rest of a small cell, which can cost more than on a wide face at this coverage. Only a metal atom that is added, bare or in a complex, may bond to spectators, and not if one of its ligands is their like. Any other bond to one counts as another species, and so as another step. Whether such a layer would form, or last at a process's temperature, isn't tested here.", "the_layer_alone_in_rev-vdW-DF2": {"copies_by_their_bonds": {"C to 1 Rh (×3); O to 1 Rh; O to 2 Rh": 2}}, "known_errors": ["Against 9 binding energies of H, O and small molecules on Ru, Rh and Ir, derived from measurements, the mean absolute error was 0.33 eV (29% of the mean size) in rev-vdW-DF2, 0.49 (43%) in r²SCAN+rVV10, 0.33 (29%) in optB88-vdW and 0.29 (25%) in RPBE. In rev-vdW-DF2, all of them were too strong. RPBE's error is mostly that of NH₃ and two alkanes, which it binds too weakly or not at all. In rev-vdW-DF2, 7 differences between them of over 0.2 eV (0.61 on average) were 25% off, and 100% had the right sign. So rev-vdW-DF2 missed our pass mark (0.2 eV and 25%, with differences under 50% off and 85% right in sign). Trends between faces are barely tested. No measured case had a halogen, a precursor or a large ligand, or was on Mo or a compound.", "That check is of clean faces. Among spectators only two values were checked, water's binding among O on Ru and CO's barrier to burning among O on Rh (with 0.44 of a layer, against the measured 0.5), and the mean absolute error was 0.18 eV (20% of the mean size) in rev-vdW-DF2, 0.33 (37%) in r²SCAN+rVV10, 0.18 (21%) in optB88-vdW and 0.27 (30%) in RPBE. These are too few for a pass.", "A lower arrangement may exist. A fragment that is no step's reactant has seldom had such a start.", "Of 161 random states and tops on covered faces, a search twice as long from another seed found one lower by over 0.1 eV for 29 (18%), by 1.12 eV at most, and only a higher one for 25. It found one for 1 of the 2 that had none.", "In 14 random cases with no spin in the narrower cells, VASP's r²SCAN+rVV10 gave the saddles' heights over their two ends within 0.008 eV of this program's on average (1.0% of their mean size), and 0.04 eV at worst."], "search": "The learned potential PET-MAD relaxed 73 starts, and then 32 changes to the lowest. Some were set aside, as it broke up (23 starts). Another learned potential relaxed the lowest again. DFT relaxed 4 of the proposed structures.", "reaction": "H2O2(g) → H2O2*", "its_energy_eV": {"covered": {"rev-vdW-DF2": -1.03, "r²SCAN+rVV10": -1.2, "optB88-vdW": -1.09, "RPBE": -0.32, "range": "0.88 eV, 97% of their mean size (0.17 eV without RPBE)", "signs": "agree"}}, "in_rev-vdW-DF2": {"bonded": "O to 1 Rh", "bonds_to_the_slab_Å": {"O3–Rh(s)": [2.13]}, "own_bonds_Å": {"O1–H2": 0.98, "O1–O3": 1.49, "O3–H4": 1.02}, "bader_charge_e": 0.07, "bader_charges_e": {"O1": -0.53, "H2": 0.56, "O3": -0.6, "H4": 0.62}, "work_function_eV": {"the_layer_alone": 5.93, "with_it": 5.68}, "wavenumbers_cm-1": "54 115 174 206 220 336 722 896 1274 1414 2805 3585", "to_the_nearest_spectators_Å": ["H4–O(l) 1.64", "O3–F(l) 3.37"], "structure_Å": "O1 0.00 0.00 2.79; H2 0.32 -0.86 3.15; O3 1.17 0.34 1.94; H4 1.30 1.34 2.13; Rh(s) 0.89 0.21 -0.16; O(l) 1.89 2.83 1.84; F(l) 3.27 -2.11 2.92"}, "notes": ["So that value says nothing of the layer's effect, and isn't given."], "doubts": ["Some of these results are doubtful; see the notes after them."], "notes_on_the_results": {"doubts": ["In rev-vdW-DF2 1 of 4 starts of H2O2* didn't stay as they were. The lowest of those became 2 OH*, 1.96 eV below the given state, which may be short-lived."]}, "run_times": ["a search for a fragment's layers with the learned potential PET-MAD (184 atoms): 4,902 s on 16 vCPUs (AMD EPYC).", "anneals by molecular dynamics, and relaxations with a learned potential, and not DFT (128 atoms): 99 s on one shared H100.", "relaxations with a learned potential, and not DFT, 2 runs (128 to 132 atoms): 1 to 2 s each on one shared H100.", "rev-vdW-DF2 relaxation of a slab in our DFT code, 8 runs (128 to 132 atoms): 282 to 627 s each on 16 vCPUs (AMD EPYC, Intel Xeon).", "rev-vdW-DF2 single point on a slab in our DFT code, with a search for lower electronic states, 4 runs (128 to 132 atoms): 104 to 2,424 s each on 16 vCPUs (AMD EPYC, Intel Xeon).", "a search for a fragment's poses with the learned potential PET-MAD (104 atoms): 312 s on 16 vCPUs (Intel Xeon).", "a search for a fragment's poses among spectators with the learned potential PET-MAD (132 atoms): 666 s on 16 vCPUs (Intel Xeon).", "r²SCAN+rVV10 single point on a slab in our DFT code, with a search for lower electronic states, 2 runs (128 to 132 atoms): 762 to 886 s each on 16 vCPUs (Intel Xeon).", "optB88-vdW single point on a slab in our DFT code, with a search for lower electronic states, 2 runs (128 to 132 atoms): 316 to 548 s each on 16 vCPUs (Intel Xeon).", "RPBE single point on a slab in our DFT code, with a search for lower electronic states, 2 runs (128 to 132 atoms): 91 to 141 s each on 16 vCPUs (AMD EPYC).", "rev-vdW-DF2 force constants of an adsorbate by finite differences in our DFT code (132 atoms): 1,323 s on 16 vCPUs (Intel Xeon)."]}